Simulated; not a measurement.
{"formula": "CsTaCl2F4", "space_group": "P4_2/mcm", "property": "Bader charges", "method": {"name": "r²SCAN, with Bader's analysis of the density", "program": "our DFT code", "known_error": "In our tests on over 100 crystals, our DFT code's and VASP's mean charges of an element differed by 0.01 e in the median, and by about 0.3 e at most, in perchlorates, where our DFT code's match a calculation with all the electrons."}, "notes": ["A Bader charge is not an oxidation state: in a salt it's usually smaller, and in an alloy it also counts how the atoms share the space.", "Our own script averages the atoms' charges, and gives any maximum of the density on a bond between two like atoms of a non-metal or metalloid to those atoms.", "The values leave out spin–orbit coupling.", "The remaining notes are on the crystal's structure and ground state.", "The gap of a halide in r²SCAN is typically 25 to 35% too narrow, by our tests.", "With spin–orbit coupling a gap in r²SCAN is usually too narrow, so it needn't be nearer the real one than the gap without."], "structure": {"cell": {"a": 5.847, "c": 11.959}, "sites": [["Cs", "2b", 0, 0, 0.25], ["Ta", "2c", 0.5, 0.5, 0], ["Cl", "4i", 0.2136, 0.2136, 0], ["F", "8o", 0.3381, 0.3381, 0.3871]], "relaxed_in": "r²SCAN", "starting_structure": "a calculated one, made by putting other elements into a structure from the Materials Project or the Crystallography Open Database and relaxing it with the learned potential PET-OMat"}, "values": {"mean_charges_e": {"Cs": 0.94, "Ta": 3.1, "Cl": -0.62, "F": -0.7}, "mean_basin_volumes_Å3": {"Cs": 37.9, "Ta": 9.3, "Cl": 32.3, "F": 17.5}}, "ground_state": {"method": "r²SCAN", "program": "our DFT code", "energy_above_hull_meV_per_atom": 26, "magnetic_order": "none"}, "notes_on_the_results": {"notes": ["The basins leave out 11% of the cell, where the density is under 0.001 electrons per bohr³."]}, "run_times": {"this_property": ["Our DFT code, r²SCAN single point with Bader charges (16 atoms, 100 k-points): 21 s on 4 vCPUs (AMD EPYC)."]}}